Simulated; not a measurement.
{"formula": "Zn0.5Mg0.5TiO3", "space_group": "R-3", "property": "random alloy", "of": {"alloy": "Zn1-xMgxTiO3", "x": 0.5}, "method": {"name": "r²SCAN on a special quasirandom cell of 120 atoms, at 0 K and without the entropy of mixing; the gap is HSE06's without spin–orbit coupling, self-consistent on one k-point, plus what a dense mesh adds in the end members, and with degenerate band edges averaged", "program": "The DFT code, and icet 4.0 for the arrangement", "known_error": "In our tests on 35 oxides of early transition metals to which it gave over 4 eV, HSE06's gap was always wider than the measured one, mostly an edge of absorption, by 1.0 eV on average; in 15 alloys, mostly of tetrahedral semiconductors, its bowing was 0.2 eV off on average."}, "notes": ["A point with no name holds a band edge of an end member, and in the alloy may lie on a valley's slope.", "The distances are means over each shared site's 6 nearest atoms.", "The formation energy is relative to hcp Mg, hcp Zn, ω-Ti (lower in r²SCAN than its usual form) and O₂ molecules.", "Coordinates of k are in the reciprocal axes of the conventional cell."], "values": {"band_gap_eV": 4.9, "band_gap_with_spin_orbit_eV": 4.9, "gap_type": "indirect", "valence_top_at": "near k = (0.52, −0.42, 0.21)", "conduction_bottom_at": "near k = (0.09, 0.39, 0.33)", "least_direct_gap_eV": 4.97, "gaps_to_the_conduction_edge_at_other_points_eV": {"near k = (0.13, 0.11, 0.35)": 5.16}, "bowing_at_this_x_eV": 0.64, "end_members_gaps_in_this_structure_eV": {"ZnTiO3": 4.77, "MgTiO3": 5.31}, "mixing_energy_meV_per_atom": -1.0, "interaction_parameter_eV_per_shared_site": -0.02, "formation_energy_eV_per_atom": -2.949, "density_g_per_cm3": 4.55, "volume_Å3_per_atom": 10.27, "volume_above_vegards_law_percent": 0.0, "mean_nearest_neighbour_distances_Å": {"Zn–O": 2.12, "Mg–O": 2.1}}, "structure": {"cell": {"a": 5.061, "c": 13.887}, "sites": [[{"Zn": 0.5, "Mg": 0.5}, "6c", 0, 0, 0.1424], ["Ti", "6c", 0, 0, 0.3551], ["O", "18f", 0.017, 0.3709, 0.9205]], "relaxed_in": "r²SCAN", "starting_structure": "one between the relaxed ZnTiO3 and MgTiO3, both begun in the structure of ZnTiO3, which is a calculated one from the Materials Project"}, "ground_state": {"method": "r²SCAN", "program": "dft", "energy_above_hull_meV_per_atom": 5}, "notes_on_the_results": {"notes": ["Among measured and predicted phases the hull is of Zn2Ti3O8 (P4_332), MgTiO3 (R-3) and MgZnTiO4 (P4_322), and lies 6 meV per atom below the end members in this structure, from which the mixing energy is taken.", "The structure is the supercell's average, in ZnTiO3's symmetry, and the atoms lie up to 0.05 Å from its sites. A learned potential took the relaxation's first steps, and DFT finished it.", "Another structure of this formula, one from the Materials Project in space group R3, lies 1 meV per atom below the crystal, which counts as a tie, and has nearly the same volume."]}, "run_times": {"this_property": ["r²SCAN single point, 2 runs (10 atoms): 6 s (432 k-points) and 9 s (98 k-points, spin-polarised) on 4 vCPUs (Intel Xeon).", "r²SCAN relaxation (10 atoms, 98 k-points, 5 steps): 7 s on 4 vCPUs (Intel Xeon 6975P-C).", "r²SCAN single point with band energies, 3 runs (10 atoms, 98 k-points): from 5 s (bands at 30 k-points) to 11 s (bands at 31 k-points) on 4 vCPUs (Intel Xeon), summing to 23 s.", "The learned potential PET-MAD, first guess at the structure, which DFT may not use (10 atoms): 11 s on 4 vCPUs (AMD EPYC).", "r²SCAN single point, 4 runs (10 atoms): from 8 s (98 k-points, spin-polarised) to 13 s (432 k-points) on 4 vCPUs, summing to 41 s.", "r²SCAN relaxation (10 atoms, 98 k-points, 6 steps): 11 s on 4 vCPUs (Intel Xeon).", "r²SCAN relaxation (120 atoms, 2×2×2 k-mesh, 4 steps): 1.8 min on 16 vCPUs (Intel Xeon).", "r²SCAN single point with band energies, 5 runs (10 atoms): from 6 s (12 k-points, bands at 4 k-points) to 12 s (98 k-points, bands at 66 k-points) on 4 vCPUs (Intel Xeon), summing to 45 s.", "r²SCAN single point with band energies (120 atoms, 1 k-point, bands at 10 k-points): 71 s on 16 vCPUs (Intel Xeon).", "The learned potential PET-MAD, relaxations of the shaken end members, with the choice of their supercell (120 atoms): 42 s on 4 vCPUs (AMD EPYC).", "HSE06 single point with band energies, 4 runs (10 atoms, bands at 4 k-points): from 8 s (12 k-points) to 19 s (4×4×4 k-mesh) on 16 vCPUs, summing to 52 s.", "icet and the learned potential PET-MAD, search for a special quasirandom structure, and its relaxation to start DFT from (120 atoms): 41 s on 4 vCPUs (AMD EPYC).", "r²SCAN+SOC single point with band energies, 2 runs (10 atoms, 12 k-points, bands at 4 k-points): 12 to 13 s each on 4 vCPUs (Intel Xeon).", "HSE06 single point with unfolded bands (120 atoms, 1 k-point, bands at 4 k-points): 39 min on 16 vCPUs (Intel Xeon).", "Together these used 12 vCPU-hours.", "Its runs, timed or not, include those on its pure end members."]}}